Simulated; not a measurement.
{"formula": "PrCoC2", "space_group": "Cc", "property": "orbital make-up of the electronic states", "method": {"name": "r²SCAN, with Löwdin's projections of the states", "program": "our DFT code", "known_error": "In our tests on 61 crystals, our DFT code and VASP agreed within 0.05 eV on a centre and 1 point on a share nine times in ten, but another choice of orbitals often changes a share by 10 to 60% of itself, and typically moves a centre by 0.1 eV, or by 0.3 for an early metal's d and 0.7 for a metal's p."}, "notes": ["Our DFT code projects the states on free atoms' orbitals, made orthogonal by Löwdin's method, and our own script averages over energy, so counts and shares are approximate.", "A shell's centre is the mean energy of the middle 80% of its filled states, over all its element's atoms, and its marks are the means around their 10% and 90% points. Its count includes its share of the bonds, so a formally empty shell has one too.", "Energies are from the Fermi level, and states are counted down to −12 eV, or −17 for Pr 5d and C 2p. A shell may have gaps between its marks, so its centre is a mean and needn't be a level. Weight in a distant band can pull a mark far out, and the centre too.", "Densities of states are of both spins, and are converged to about 5%, except beside narrow peaks and in dips. Those at the Fermi level are averaged over about 0.1 eV, so beside a steep edge they take in its tail.", "The rest of the states lies in shells that aren't named, such as most elements' outer s, or in no orbital, as between the atoms. Most metals' empty p shells aren't projected on, so their neighbours' counts and shares take in part of that weight.", "The d shell of Pr is wide enough to take in part of the neighbours' states, so its weight in the filled states and at the Fermi level can be too high.", "The remaining notes are on the crystal's structure and ground state.", "Pr is calculated as trivalent, with its 4f electrons held in the core, so their moment and levels are left out. Its PAW file is pslibrary's, regenerated with an added f projector that was set by agreement with VASP."], "caution": "The crystal's structure or ground state is in some doubt; see the notes after the results.", "values": {"filled_shells": {"Pr 5d": {"electrons_per_atom": 2.0, "centre_eV": -3.56, "lower_mark_eV": -9.3, "upper_mark_eV": -0.9}, "Co 3d": {"electrons_per_atom": 7.8, "centre_eV": -1.69, "lower_mark_eV": -4.4, "upper_mark_eV": -0.6}, "C 2p": {"electrons_per_atom": 3.2, "centre_eV": -5.0, "lower_mark_eV": -9.7, "upper_mark_eV": -1.7}}, "states_at_the_fermi_level_per_eV_per_atom": 0.16, "mean_states_per_eV_per_atom_in_ranges_from_the_fermi_level": {"−1.5 to 0 eV": 0.82, "−0.3 to 0 eV": 0.28, "0 to 0.3 eV": 0.23, "0 to 1.5 eV": 0.34}, "shares_at_the_fermi_level_percent": {"Co 3d": 56, "Pr 5d": 21, "C 2p": 18, "the rest": 5}, "states_at_the_fermi_level_per_eV_per_atom_of_its_element": {"Pr 5d": 0.13, "Co 3d": 0.35, "C 2p": 0.057}}, "structure": {"cell": {"a": 5.398, "b": 5.404, "c": 7.384, "beta": 102.09}, "sites": [["Pr", "4a", 0, 0.0743, 0], ["Co", "4a", 0.057, 0.4288, 0.6947], ["C", "4a", 0.3304, 0.1794, 0.7729], ["C", "4a", 0.4828, 0.076, 0.9261]], "relaxed_in": "r²SCAN", "starting_structure": "a calculated one from the Materials Project"}, "ground_state": {"method": "r²SCAN", "program": "our DFT code", "energy_above_hull_meV_per_atom": 0, "magnetic_order_without_4f_moments": "antiferromagnetic", "kind_of_order_is_decided_in_this_method": false}, "notes_on_the_results": {"notes": ["Within 1.5 eV of the Fermi level the density of states, per eV and atom and averaged over about 0.1 eV, is highest (1.32) at −1.05 eV. It stays above half of that from −2.18 to −0.63 eV, which reaches beyond those 1.5 eV. Within 1.5 eV of the Fermi level it is lowest (0.13) at +0.05 eV.", "The remaining notes are on the crystal's structure and ground state.", "The magnetic order is undecided, since the lowest states are too close to rank with confidence. Only some starts reach its moments, and DFT often gives such a metal moments that the real one lacks, so this one's may not be real."]}, "run_times": {"this_property": ["Our DFT code, r²SCAN single point with density of states (16 atoms, 245 k-points, 1,404-point k-mesh for the density of states, spin-polarised): 2.2 min on 16 vCPUs (AMD EPYC)."]}}